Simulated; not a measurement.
{"fragment": "Cl", "formula": "Cl", "covered_by": "B*, 26 in the cell, or 23.2 a nm²", "face": "Mo(110)", "about": "Part of a network of reactions for the thermal atomic layer deposition of Mo on itself. The slab was cut from the crystal at rev-vdW-DF2's lattice (a = 3.149 Å), and is 6.7 Å thick, with its lowest 50% of atoms held. In rev-vdW-DF2's tests of this slab with Cl, CO and an adatom, a finer k-mesh than the energies' moved an energy of adsorption by up to 0.03 eV (1.5%), a wider cell (where the site was the same) by 0.02 eV (0.8%), and more held layers by 0.02 eV (0.9%), where the percentages are of those energies' mean size. ", "method": "Plane-wave PAW DFT in our DFT code. rev-vdW-DF2 made the structures and vibrations, from starts that learned potentials proposed, and r²SCAN+rVV10, optB88-vdW and RPBE are single points on those structures. optB88-vdW is close kin to rev-vdW-DF2, so their agreement shows little. RPBE has no dispersion, so it binds large fragments too weakly, to the slab and to each other. A star marks what is adsorbed. Energies are electronic, with no zero-point energy unless they say so. PET-MAD ran with D3 dispersion. The slab is Mo64, with its lowest 32 atoms held, in a cell of 1.12 nm² by 22.5 Å, with a dipole correction. Its k-mesh is 2×2 shifted for structures and 3×3 for energies, which are extrapolated from a Gaussian smearing of 0.2 eV. Each energy had a search for lower electronic states. rev-vdW-DF2's also tested for a magnet, and the other methods have spin only where it found one. In a bond or a structure the slab's atoms are marked (s) and the layer's (l), and z is from the slab's highest atom under the layer alone. Atoms count as bonded within 1.22 times the sum of their covalent radii plus 0.1 Å, and hollows of different stacking aren't told apart. Wavenumbers are with the slab held still, so by the reduced mass the stretch of a bond to one of its atoms is too low, by up to about half where that atom is much the lighter. The layer is held still too, so the stretch of a heavy atom's bond to one of its light atoms can be several times too low. The layer serves as the surface. Its atoms stay near their places in the lowest arrangement found in which all touch the slab, and none of the slab's moves by over about 1.8 Å. Each energy is taken against that layer alone. Whatever the equation names is added to the whole layer. Whether such a layer would form, or last at a process's temperature, isn't tested here.", "the_layer_alone_in_rev-vdW-DF2": {"copies_by_their_bonds": {"B to 3 Mo": 22, "B to 4 Mo": 4}, "contacts_of_bonding_length_between_copies": {"B–B": 40}}, "known_errors": ["Against 9 binding energies of H, O and small molecules on Ru, Rh and Ir, derived from measurements, the mean absolute error was 0.33 eV (29% of the mean size) in rev-vdW-DF2, 0.49 (43%) in r²SCAN+rVV10, 0.33 (29%) in optB88-vdW and 0.29 (25%) in RPBE. In rev-vdW-DF2, all of them were too strong. RPBE's error is mostly that of NH₃ and two alkanes, which it binds too weakly or not at all. In rev-vdW-DF2, 7 differences between them of over 0.2 eV (0.61 on average) were 25% off, and 100% had the right sign. So rev-vdW-DF2 missed our pass mark (0.2 eV and 25%, with differences under 50% off and 85% right in sign). Trends between faces are barely tested. No measured case had a halogen, a precursor or a large ligand, or was on Mo or a compound.", "That check is of clean faces. Among spectators only two values were checked, water's binding among O on Ru and CO's barrier to burning among O on Rh (with 0.44 of a layer, against the measured 0.5), and the mean absolute error was 0.18 eV (20% of the mean size) in rev-vdW-DF2, 0.33 (37%) in r²SCAN+rVV10, 0.18 (21%) in optB88-vdW and 0.27 (30%) in RPBE. These are too few for a pass.", "A lower arrangement may exist. A fragment that is no step's reactant has seldom had such a start.", "Of 161 random states and tops on covered faces, a search twice as long from another seed found one lower by over 0.1 eV for 29 (18%), by 1.12 eV at most, and only a higher one for 25. It found one for 1 of the 2 that had none.", "In 14 random cases with no spin in the narrower cells, VASP's r²SCAN+rVV10 gave the saddles' heights over their two ends within 0.008 eV of this program's on average (1.0% of their mean size), and 0.04 eV at worst."], "search": "The learned potential PET-MAD relaxed 32 starts. Another learned potential relaxed the lowest again, with more starts. DFT relaxed 3 of the proposed structures.", "reaction": "Cl(g) → Cl*", "its_energy_eV": {"covered": {"rev-vdW-DF2": -3.32, "r²SCAN+rVV10": -3.32, "optB88-vdW": -3.26, "RPBE": -2.79, "range": "0.53 eV, 17% of their mean size (0.06 eV without RPBE)", "signs": "agree"}, "clean": {"rev-vdW-DF2": -4.42, "r²SCAN+rVV10": -4.57, "optB88-vdW": -4.37, "RPBE": -3.83}}, "rise_from_the_clean_face_eV": {"rev-vdW-DF2": 1.1, "r²SCAN+rVV10": 1.25, "optB88-vdW": 1.11, "RPBE": 1.05, "range": "0.20 eV, 18% of their mean size (0.15 eV without RPBE)", "signs": "agree"}, "in_rev-vdW-DF2": {"bonded": "Cl to 1 B", "bonded_on_the_clean_face": "Cl to 3 Mo", "bonds_to_the_slab_Å": {"Cl1–B(l)": [1.79]}, "bader_charge_e": -0.6, "work_function_eV": {"the_layer_alone": 5.95, "with_it": 5.94}, "structure_Å": "Cl1 0.00 0.00 3.19; B(l) 0.51 -0.36 1.52"}, "run_times": ["a search for a fragment's layers with the learned potential PET-MAD (90 atoms): 1,291 s on 16 vCPUs (AMD EPYC).", "anneals by molecular dynamics, and relaxations with a learned potential, and not DFT (90 atoms): 108 s on one shared H100.", "relaxations with a learned potential, and not DFT, 2 runs (90 to 91 atoms): 1 to 7 s each on one shared H100.", "rev-vdW-DF2 relaxation of a slab in our DFT code, 8 runs (90 to 91 atoms): 45 to 127 s each on 16 vCPUs (AMD EPYC, Intel Xeon).", "rev-vdW-DF2 single point on a slab in our DFT code, with a search for lower electronic states, 3 runs (90 to 91 atoms): 88 to 885 s each on 16 vCPUs (AMD EPYC, Intel Xeon).", "a search for a fragment's poses with the learned potential PET-MAD (91 atoms): 67 s on 16 vCPUs (Intel Xeon).", "r²SCAN+rVV10 single point on a slab in our DFT code, with a search for lower electronic states, 2 runs (90 to 91 atoms): 150 to 295 s each on 16 vCPUs (AMD EPYC, Intel Xeon).", "optB88-vdW single point on a slab in our DFT code, with a search for lower electronic states, 2 runs (90 to 91 atoms): 36 to 72 s each on 16 vCPUs (AMD EPYC, Intel Xeon).", "RPBE single point on a slab in our DFT code, with a search for lower electronic states, 2 runs (90 to 91 atoms): 41 to 49 s each on 16 vCPUs (AMD EPYC).", "rev-vdW-DF2 force constants of an adsorbate by finite differences in our DFT code (91 atoms): 261 s on 16 vCPUs (Intel Xeon)."]}